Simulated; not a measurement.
{"material": "NaSbO₃/SrTiO₃ on SrTiO₃(001)", "family": "junctions of perovskite oxides", "design": {"substrate": "SrTiO3", "face": "001", "first": "NaSbO3", "second": "SrTiO3"}, "junction": "NaSbO₃/SrTiO₃ on SrTiO₃(001)", "structure": "perovskite", "substrate": "SrTiO₃", "face": "(001)", "method": {"program": "dft", "version": "0.2.0 for most permittivities and relaxations of superlattices", "settings": "PAW at 520 eV. Each layer is relaxed in r²SCAN as a strained bulk crystal. Its band edges are those of a dielectric-dependent hybrid, which is PBE0 with its share of exact exchange set once to the inverse of the layer's electronic permittivity in r²SCAN. r²SCAN adds the shifts from a finer k-mesh and from spin–orbit coupling. The potentials at the atoms of an r²SCAN superlattice line up the two layers, whose middles are held while the interfaces relax, and the barriers are the mean of its two interfaces'."}, "check_against_measurements": {"summary": "The barrier for holes was compared with five measured junctions (Schafranek et al., 2011; Treske et al., 2015; Baniecki et al., 2017; Kim et al., 2019; Hoffmann et al., 2026), which are too few for a verdict. Two of the five are photoemission values that their authors think 0.3 and 0.4 eV too small, and two more junctions were left out since laboratories disagree. Its mean error was 0.58 eV in a value, more than the measured values' mean size of 0.34 eV, and 0.43 eV in a change between two junctions, which beats predicting no change (0.73 eV) only through one of the five. Two barriers calculated as 1.1 eV were measured as 0.16 and 0.30 eV, and one calculated as −0.54 eV as 0.15 eV. HSE06, which hadn't been chosen beforehand, did better on the same five, with 0.37 eV in a value and 0.16 eV in a change. The barrier for electrons did worse than predicting no change, with a mean error of 1.2 eV on six junctions, whose values were derived from valence offsets and gaps, or from tunnelling fits that their authors call underestimates (Kim et al., 2017 and 2019; Cho et al., 2021). Alloys and the gaps are unchecked.", "properties": {"barrier for holes": {"bar": "missed, with too few cases, an error in a change of 0.43 eV, against a bar of 0.35 and 0.73 for predicting no change, and an error in a value of 0.58 eV, against a bar of 0.17", "least_change_taken_as_resolved": "0.75 eV"}}, "failed": {"barrier for electrons": "an error in a change of 0.83 eV, against a bar of 0.13 and 0.27 for predicting no change"}}, "warnings": "An alloy is one small ordered cell, the interfaces are undoped, and the atoms don't vibrate. Whether a layer could be grown, or would relax its strain, separate or take another structure, is untested. Each bulk layer keeps a centre of inversion, so a ferroelectric is calculated unpolarised. The superlattice's free planes can polarise. In five junctions with a titanate, barring their moves in the plane changed the r²SCAN line-up by up to 0.05 eV. Relaxed in the DFT code's r²SCAN, eleven alloys' lattice constants lay from 0.1% below to 0.8% above the interpolated ones, so an alloy's strains can be out by that much. Two B cations in equal amounts are in rock-salt order, whose gap may be far from a random alloy's. The layers share an AO plane at one interface and a BO₂ plane at the other, and the barriers are the mean of the two. Those planes leave no charge even where the cations' valences differ, so any electron gas is left out.", "definitions": "The barrier for electrons is the second layer's conduction edge less the first's, and that for holes is the first's valence edge less the second's. Of the four methods, the last is the result, and the only one that the check against measurements speaks of. The substrate only sets the lattice in the plane. Strain is positive under tension, against a lattice that in an alloy is interpolated linearly between calculated ones.", "barriers_from_the_first_layer_into_the_second_eV": {"r²SCAN": {"electrons": 1.05, "holes": -0.497}, "HSE06": {"electrons": 1.439, "holes": -0.664}, "dielectric-dependent hybrid": {"electrons": 1.228, "holes": -1.081}, "that hybrid with spin–orbit coupling": {"electrons": 1.215, "holes": -1.084}}, "calculated_alignment": "staggered (type II)", "layers": [{"material": "NaSbO₃", "is_an_ordered_model_of_an_alloy": false, "strains_along_the_cell_vectors_in_the_plane_percent": [1.81, 1.81], "principal_strains_in_the_plane_percent": [1.81, 1.81], "strain_along_the_growth_percent": -0.51, "mean_bonds_A": {"Sb–O": 1.995}, "mean_B_O_B_angles_degrees": {"in the plane": 153.8, "across the plane": 150.4}, "electronic_permittivity_r2scan": 4.04, "share_of_exact_exchange": 0.248, "orbitals_of_the_edges_r2scan": {"valence": {"O 2p": 0.998}, "conduction": {"O 2s": 0.167, "O 2p": 0.462, "Sb 5s": 0.309, "Na 3s": 0.06}}, "gap_eV": {"r²SCAN": 1.753, "HSE06": 2.609, "dielectric-dependent hybrid": 3.31, "that hybrid with spin–orbit coupling": 3.315}, "structure_before_relaxing_A": {"symbols": ["O", "O", "O", "O", "O", "O", "O", "O", "O", "O", "O", "O", "Sb", "Sb", "Sb", "Sb", "Na", "Na", "Na", "Na"], "cell": [[5.524, 0.0, 0.0], [0.0, 5.524, 0.0], [0.0, 0.0, 7.591033]], "positions": [[1.2429, 1.5191, -0.189789], [4.0049, 1.2429, 0.189789], [1.5191, 4.2811, -0.189789], [4.2811, 4.0049, 0.189789], [0.276181, 0.0, 1.897758], [2.485819, 2.762, 1.897758], [1.2429, 1.5191, 3.985305], [4.0049, 1.2429, 3.605728], [1.5191, 4.2811, 3.985305], [4.2811, 4.0049, 3.605728], [-0.276181, 0.0, 5.693275], [3.038181, 2.762, 5.693275], [0.0, 0.0, 0.0], [2.762, 2.762, 0.0], [0.0, 0.0, 3.795516], [2.762, 2.762, 3.795516], [2.762, 0.0, 1.897758], [0.0, 2.762, 1.897758], [2.762, 0.0, 5.693275], [0.0, 2.762, 5.693275]]}, "structure_after_relaxing_A": {"symbols": ["O", "O", "O", "O", "O", "O", "O", "O", "O", "O", "O", "O", "Sb", "Sb", "Sb", "Sb", "Na", "Na", "Na", "Na"], "cell": [[5.524, 0.0, 0.0], [0.0, 5.524, 0.0], [0.0, 0.0, 7.633822]], "positions": [[1.167335, 1.585075, 7.288749], [3.929335, 1.176925, 0.345074], [1.594665, 4.347075, 7.288749], [4.356665, 3.938925, 0.345074], [0.490979, 0.117657, 1.908456], [2.271021, 2.879657, 1.908456], [1.167335, 1.585075, 4.161985], [3.929335, 1.176925, 3.471837], [1.594665, 4.347075, 4.161985], [4.356665, 3.938925, 3.471837], [5.033021, -0.117657, 5.725367], [3.252979, 2.644343, 5.725367], [0.0, 0.0, -0.0], [2.762, 2.762, -0.0], [0.0, 0.0, 3.816911], [2.762, 2.762, 3.816911], [2.806544, -0.187172, 1.908456], [-0.044544, 2.574828, 1.908456], [2.717456, 0.187172, 5.725367], [0.044544, 2.949172, 5.725367]]}}, {"material": "SrTiO₃", "is_an_ordered_model_of_an_alloy": false, "strains_along_the_cell_vectors_in_the_plane_percent": [0.0, 0.0], "principal_strains_in_the_plane_percent": [0.0, 0.0], "strain_along_the_growth_percent": -0.07, "mean_bonds_A": {"Ti–O": 1.955}, "mean_B_O_B_angles_degrees": {"in the plane": 174.8, "across the plane": 172.7}, "electronic_permittivity_r2scan": 5.65, "share_of_exact_exchange": 0.177, "orbitals_of_the_edges_r2scan": {"valence": {"O 2p": 0.995, "Ti 3d": 0.005}, "conduction": {"Ti 3d": 1.0}}, "gap_eV": {"r²SCAN": 2.306, "HSE06": 3.384, "dielectric-dependent hybrid": 3.457, "that hybrid with spin–orbit coupling": 3.447}, "structure_before_relaxing_A": {"symbols": ["O", "O", "O", "O", "O", "O", "O", "O", "O", "O", "O", "O", "Ti", "Ti", "Ti", "Ti", "Sr", "Sr", "Sr", "Sr"], "cell": [[5.524, 0.0, 0.0], [0.0, 5.524, 0.0], [0.0, 0.0, 7.812]], "positions": [[1.2429, 1.5191, -0.195303], [4.0049, 1.2429, 0.195303], [1.5191, 4.2811, -0.195303], [4.2811, 4.0049, 0.195303], [0.276196, 0.0, 1.953], [2.485804, 2.762, 1.953], [1.2429, 1.5191, 4.101303], [4.0049, 1.2429, 3.710697], [1.5191, 4.2811, 4.101303], [4.2811, 4.0049, 3.710697], [-0.276196, 0.0, 5.859], [3.038196, 2.762, 5.859], [0.0, 0.0, 0.0], [2.762, 2.762, 0.0], [0.0, 0.0, 3.906], [2.762, 2.762, 3.906], [2.762, 0.0, 1.953], [0.0, 2.762, 1.953], [2.762, 0.0, 5.859], [0.0, 2.762, 5.859]]}, "structure_after_relaxing_A": {"symbols": ["O", "O", "O", "O", "O", "O", "O", "O", "O", "O", "O", "O", "Ti", "Ti", "Ti", "Ti", "Sr", "Sr", "Sr", "Sr"], "cell": [[5.524, 0.0, 0.0], [0.0, 5.524, 0.0], [0.0, 0.0, 7.806598]], "positions": [[1.380011, 1.382032, 7.718395], [4.142011, 1.379968, 0.088204], [1.381989, 4.144032, 7.718395], [4.143989, 4.141968, 0.088204], [0.123908, 0.000296, 1.95165], [2.638092, 2.762296, 1.95165], [1.380011, 1.382032, 3.991503], [4.142011, 1.379968, 3.815095], [1.381989, 4.144032, 3.991503], [4.143989, 4.141968, 3.815095], [5.400092, -0.000296, 5.854949], [2.885908, 2.761704, 5.854949], [0.0, -0.0, -0.0], [2.762, 2.762, -0.0], [0.0, -0.0, 3.903299], [2.762, 2.762, 3.903299], [2.764419, -0.000317, 1.95165], [-0.002419, 2.761683, 1.95165], [2.759581, 0.000317, 5.854949], [0.002419, 2.762317, 5.854949]]}}], "superlattice": {"thicknesses_A": {"NaSbO₃": 21.0, "SrTiO₃": 25.4}, "atoms_held": [1, 3, 6, 8, 11, 14, 17, 20, 23, 26, 29, 31, 34, 36, 39, 42, 45, 48, 51, 53, 56, 59, 63, 66, 70, 73, 76, 79, 82, 85, 89, 92, 95, 98, 102, 105, 108, 111, 115, 118], "structure_before_relaxing_A": {"symbols": ["O", "O", "O", "O", "O", "O", "O", "O", "O", "O", "O", "O", "O", "O", "O", "O", "O", "O", "O", "O", "O", "O", "O", "O", "O", "O", "O", "O", "O", "O", "O", "O", "O", "Sb", "Sb", "Sb", "Sb", "Sb", "Sb", "Sb", "Sb", "Sb", "Sb", "Sb", "Na", "Na", "Na", "Na", "Na", "Na", "Na", "Na", "Na", "Na", "Na", "O", "O", "O", "O", "O", "O", "O", "O", "O", "O", "O", "O", "O", "O", "O", "O", "O", "O", "O", "O", "O", "O", "O", "O", "O", "O", "O", "O", "O", "O", "O", "O", "O", "O", "O", "O", "O", "O", "O", "Ti", "Ti", "Ti", "Ti", "Ti", "Ti", "Ti", "Ti", "Ti", "Ti", "Ti", "Ti", "Ti", "Sr", "Sr", "Sr", "Sr", "Sr", "Sr", "Sr", "Sr", "Sr", "Sr", "Sr", "Sr", "Sr"], "cell": [[5.524, 0.0, 0.0], [0.0, 5.524, 0.0], [0.0, 0.0, 46.364454]], "positions": [[1.167335, 1.585075, 46.019381], [1.167335, 1.585075, 7.288749], [1.167335, 1.585075, 14.922571], [3.929335, 1.176925, 7.978896], [3.929335, 1.176925, 15.612718], [1.594665, 4.347075, 46.019381], [1.594665, 4.347075, 7.288749], [1.594665, 4.347075, 14.922571], [4.356665, 3.938925, 7.978896], [4.356665, 3.938925, 15.612718], [0.490979, 0.117657, 1.908456], [0.490979, 0.117657, 9.542278], [0.490979, 0.117657, 17.1761], [2.271021, 2.879657, 1.908456], [2.271021, 2.879657, 9.542278], [2.271021, 2.879657, 17.1761], [1.167335, 1.585075, 4.161985], [1.167335, 1.585075, 11.795807], [1.167335, 1.585075, 19.429629], [3.929335, 1.176925, 3.471837], [3.929335, 1.176925, 11.105659], [3.929335, 1.176925, 18.739481], [1.594665, 4.347075, 4.161985], [1.594665, 4.347075, 11.795807], [1.594665, 4.347075, 19.429629], [4.356665, 3.938925, 3.471837], [4.356665, 3.938925, 11.105659], [4.356665, 3.938925, 18.739481], [5.033021, 5.406343, 5.725367], [5.033021, 5.406343, 13.359189], [3.252979, 2.644343, 5.725367], [3.252979, 2.644343, 13.359189], [3.252979, 2.644343, 20.993011], [0.0, 0.0, -0.0], [0.0, 0.0, 7.633822], [0.0, 0.0, 15.267644], [2.762, 2.762, 7.633822], [2.762, 2.762, 15.267644], [0.0, 0.0, 3.816911], [0.0, 0.0, 11.450733], [0.0, 0.0, 19.084555], [2.762, 2.762, 3.816911], [2.762, 2.762, 11.450733], [2.762, 2.762, 19.084555], [2.806544, 5.336828, 1.908456], [2.806544, 5.336828, 9.542278], [2.806544, 5.336828, 17.1761], [5.479456, 2.574828, 1.908456], [5.479456, 2.574828, 9.542278], [5.479456, 2.574828, 17.1761], [2.717456, 0.187172, 5.725367], [2.717456, 0.187172, 13.359189], [0.044544, 2.949172, 5.725367], [0.044544, 2.949172, 13.359189], [0.044544, 2.949172, 20.993011], [1.380011, 1.382032, 22.856457], [1.380011, 1.382032, 30.663055], [1.380011, 1.382032, 38.469653], [4.142011, 1.379968, 23.032864], [4.142011, 1.379968, 30.839462], [4.142011, 1.379968, 38.64606], [4.142011, 1.379968, 0.088204], [1.381989, 4.144032, 22.856457], [1.381989, 4.144032, 30.663055], [1.381989, 4.144032, 38.469653], [4.143989, 4.141968, 23.032864], [4.143989, 4.141968, 30.839462], [4.143989, 4.141968, 38.64606], [4.143989, 4.141968, 0.088204], [0.123908, 0.000296, 24.89631], [0.123908, 0.000296, 32.702908], [0.123908, 0.000296, 40.509506], [2.638092, 2.762296, 24.89631], [2.638092, 2.762296, 32.702908], [2.638092, 2.762296, 40.509506], [1.380011, 1.382032, 26.936163], [1.380011, 1.382032, 34.742761], [1.380011, 1.382032, 42.549359], [4.142011, 1.379968, 26.759755], [4.142011, 1.379968, 34.566353], [4.142011, 1.379968, 42.372951], [1.381989, 4.144032, 26.936163], [1.381989, 4.144032, 34.742761], [1.381989, 4.144032, 42.549359], [4.143989, 4.141968, 26.759755], [4.143989, 4.141968, 34.566353], [4.143989, 4.141968, 42.372951], [5.400092, 5.523704, 20.993011], [5.400092, 5.523704, 28.799609], [5.400092, 5.523704, 36.606207], [5.400092, 5.523704, 44.412805], [2.885908, 2.761704, 28.799609], [2.885908, 2.761704, 36.606207], [2.885908, 2.761704, 44.412805], [0.0, 0.0, 22.94466], [0.0, 0.0, 30.751258], [0.0, 0.0, 38.557856], [2.762, 2.762, 22.94466], [2.762, 2.762, 30.751258], [2.762, 2.762, 38.557856], [2.762, 2.762, -0.0], [0.0, 0.0, 26.847959], [0.0, 0.0, 34.654557], [0.0, 0.0, 42.461155], [2.762, 2.762, 26.847959], [2.762, 2.762, 34.654557], [2.762, 2.762, 42.461155], [2.764419, 5.523683, 24.89631], [2.764419, 5.523683, 32.702908], [2.764419, 5.523683, 40.509506], [5.521581, 2.761683, 24.89631], [5.521581, 2.761683, 32.702908], [5.521581, 2.761683, 40.509506], [2.759581, 0.000317, 20.993011], [2.759581, 0.000317, 28.799609], [2.759581, 0.000317, 36.606207], [2.759581, 0.000317, 44.412805], [0.002419, 2.762317, 28.799609], [0.002419, 2.762317, 36.606207], [0.002419, 2.762317, 44.412805]]}, "structure_after_relaxing_A": {"symbols": ["O", "O", "O", "O", "O", "O", "O", "O", "O", "O", "O", "O", "O", "O", "O", "O", "O", "O", "O", "O", "O", "O", "O", "O", "O", "O", "O", "O", "O", "O", "O", "O", "O", "Sb", "Sb", "Sb", "Sb", "Sb", "Sb", "Sb", "Sb", "Sb", "Sb", "Sb", "Na", "Na", "Na", "Na", "Na", "Na", "Na", "Na", "Na", "Na", "Na", "O", "O", "O", "O", "O", "O", "O", "O", "O", "O", "O", "O", "O", "O", "O", "O", "O", "O", "O", "O", "O", "O", "O", "O", "O", "O", "O", "O", "O", "O", "O", "O", "O", "O", "O", "O", "O", "O", "O", "Ti", "Ti", "Ti", "Ti", "Ti", "Ti", "Ti", "Ti", "Ti", "Ti", "Ti", "Ti", "Ti", "Sr", "Sr", "Sr", "Sr", "Sr", "Sr", "Sr", "Sr", "Sr", "Sr", "Sr", "Sr", "Sr"], "cell": [[5.524, 0.0, 0.0], [0.0, 5.524, 0.0], [0.0, 0.0, 46.364454]], "positions": [[1.303113, 1.458252, 46.085968], [1.167335, 1.585075, 7.288749], [1.166879, 1.584812, 14.911471], [3.929335, 1.176925, 7.978896], [3.927644, 1.173655, 15.609737], [1.476447, 4.21431, 46.092984], [1.594665, 4.347075, 7.288749], [1.597976, 4.349588, 14.940153], [4.356665, 3.938925, 7.978896], [4.358383, 3.937135, 15.6121], [0.465886, 0.090825, 1.929926], [0.490979, 0.117657, 9.542278], [0.467252, 0.154758, 17.169165], [2.375943, 2.818366, 1.904522], [2.271021, 2.879657, 9.542278], [2.287618, 2.833026, 17.168743], [1.166163, 1.58248, 4.166309], [1.167335, 1.585075, 11.795807], [1.166545, 1.587141, 19.440977], [3.928343, 1.164275, 3.479407], [3.929335, 1.176925, 11.105659], [3.885879, 1.115887, 18.837502], [1.593014, 4.343799, 4.159713], [1.594665, 4.347075, 11.795807], [1.631266, 4.374327, 19.307793], [4.362505, 3.933733, 3.470847], [4.356665, 3.938925, 11.105659], [4.366783, 3.919397, 18.738277], [5.02728, 5.399983, 5.734068], [5.033021, 5.406343, 13.359189], [3.255569, 2.643151, 5.727661], [3.252979, 2.644343, 13.359189], [3.096032, 2.762698, 20.996037], [0.013757, -0.014468, 0.026662], [0.0, 0.0, 7.633822], [-0.002829, 0.00241, 15.262447], [2.762, 2.762, 7.633822], [2.764223, 2.757772, 15.262449], [-0.002882, 0.000301, 3.832391], [0.0, 0.0, 11.450733], [0.00665, -0.017064, 19.076303], [2.763626, 2.760528, 3.819243], [2.762, 2.762, 11.450733], [2.764572, 2.753176, 19.078515], [2.805881, 5.378812, 1.860272], [2.806544, 5.336828, 9.542278], [2.792677, 5.333721, 17.168828], [5.496576, 2.628465, 1.863112], [5.479456, 2.574828, 9.542278], [5.495197, 2.580206, 17.166879], [2.715431, 0.186205, 5.719018], [2.717456, 0.187172, 13.359189], [0.045612, 2.947732, 5.721917], [0.044544, 2.949172, 13.359189], [0.003357, 2.8629, 21.222519], [1.365927, 1.362015, 22.853], [1.380011, 1.382032, 30.663055], [1.395118, 1.34651, 38.455814], [4.126409, 1.342119, 23.115619], [4.142011, 1.379968, 30.839462], [4.162532, 1.384644, 38.650711], [4.039115, 1.271038, 0.154534], [1.396679, 4.128444, 22.868267], [1.381989, 4.144032, 30.663055], [1.355556, 4.113529, 38.459552], [4.118344, 4.141247, 23.151129], [4.143989, 4.141968, 30.839462], [4.123368, 4.152508, 38.654268], [4.252497, 4.019432, 0.165894], [0.16559, -0.00682, 24.911762], [0.123908, 0.000296, 32.702908], [0.150508, -0.007853, 40.510959], [2.600497, 2.729607, 24.91309], [2.638092, 2.762296, 32.702908], [2.611077, 2.744915, 40.496423], [1.409145, 1.337442, 26.974439], [1.380011, 1.382032, 34.742761], [1.377321, 1.361998, 42.567094], [4.172657, 1.387857, 26.762447], [4.142011, 1.379968, 34.566353], [4.149883, 1.371865, 42.325273], [1.360305, 4.101631, 26.960726], [1.381989, 4.144032, 34.742761], [1.374318, 4.129312, 42.562654], [4.12077, 4.148351, 26.753026], [4.143989, 4.141968, 34.566353], [4.137248, 4.138024, 42.318435], [5.261184, 5.410591, 20.999508], [5.390769, 5.512721, 28.807244], [5.400092, 5.523704, 36.606207], [5.293897, 5.500774, 44.414146], [2.897353, 2.758033, 28.807144], [2.885908, 2.761704, 36.606207], [2.960926, 2.752025, 44.394522], [-0.005954, 0.09131, 22.981486], [0.0, 0.0, 30.751258], [0.009375, 0.035787, 38.533203], [2.767942, 2.860729, 22.982679], [2.762, 2.762, 30.751258], [2.765588, 2.798357, 38.571434], [2.750445, 2.746943, 0.063555], [0.002067, 0.059716, 26.858743], [0.0, 0.0, 34.654557], [0.002919, 0.052971, 42.410477], [2.7557, 2.820002, 26.858125], [2.762, 2.762, 34.654557], [2.77558, 2.817874, 42.489142], [2.761214, 5.578306, 24.93193], [2.764419, 5.523683, 32.702908], [2.769211, 5.560068, 40.494326], [5.521405, 2.815671, 24.891923], [5.521581, 2.761683, 32.702908], [5.527081, 2.796795, 40.49447], [2.756613, 0.083479, 21.175139], [2.762451, 0.015354, 28.812015], [2.759581, 0.000317, 36.606207], [2.756536, 0.045373, 44.363328], [-0.000821, 2.778524, 28.806044], [0.002419, 2.762317, 36.606207], [0.000572, 2.798902, 44.366405]]}}, "run_times": ["r²SCAN relaxation of a strained layer in the DFT code, 2 runs (20 atoms): 29 to 31 s each on 16 vCPUs (Intel Xeon).", "r²SCAN bands and permittivity of a strained layer in the DFT code (20 atoms): 46 s on 16 vCPUs (AMD EPYC).", "r²SCAN, HSE06, dielectric-dependent hybrid and spin–orbit levels of a strained layer in the DFT code, 2 runs (20 atoms): 81 to 82 s each on 16 vCPUs (AMD EPYC).", "r²SCAN relaxation of a strained layer in the DFT code, 2 runs (20 atoms): 23 to 38 s each on 16 vCPUs (AMD EPYC).", "r²SCAN bands and permittivity of a strained layer in the DFT code (20 atoms): 263 s on 16 vCPUs (AMD EPYC).", "r²SCAN relaxation of the superlattice (120 atoms): 731 s on 16 vCPUs (Intel Xeon)."]}